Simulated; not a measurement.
{"formula": "K4BaSi3O9", "space_group": "Ama2", "property": "second-order optical susceptibility", "method": {"name": "r²SCAN perturbation theory to third order, for the electrons at low frequency with the ions held", "program": "The DFT code, with our own scripts for the figures over directions", "known_error": "In our tests on 17 crystals with gaps over 1.5 eV in r²SCAN, a main entry was typically 15% from the one measured with infrared light and at worst 3 times it, in NaNO₂, and small entries were far rougher."}, "notes": ["The response has local fields but no excitons, and keeps r²SCAN's own gap, which is about 5.0 eV on its k-mesh, though a mesh can miss the band edges.", "d is half of χ⁽²⁾, in Voigt's notation with x, y and z along a, b and c. Symmetry, and Kleinman's at low frequency, gives the entries that aren't listed, and all change sign in the inverted crystal.", "A powder's d is Kurtz and Perry's root mean square over orientations, which ignores phase matching. The largest d is a size, without its sign.", "Miller's ratio is the powder's d over the cube of the mean linear susceptibility.", "The remaining notes are on the crystal's structure and ground state.", "The gap in r²SCAN is typically 20 to 30% too narrow, by our tests."], "values": {"powder_d_pm_per_V": 0.26, "largest_d_with_pump_and_harmonic_polarised_alike_pm_per_V": 0.61, "light_polarised_for_that_d": "along c", "d_pm_per_V": {"d33": -0.61, "d31": 0.21, "d32": 0.07}, "refractive_indices_for_light_polarised": {"along a": 1.603, "along b": 1.605, "along c": 1.601}, "miller_ratio_pm_per_V": 0.068}, "structure": {"cell": {"a": 11.141, "b": 8.117, "c": 11.974}, "sites": [["K", "4a", 0, 0, 0], ["K", "4a", 0, 0, 0.4725], ["K", "4b", 0.25, 0.0496, 0.6876], ["K", "4b", 0.25, 0.2422, 0.9696], ["Ba", "4b", 0.25, 0.0033, 0.2255], ["Si", "4b", 0.25, 0.2725, 0.4274], ["Si", "8c", 0.0266, 0.3028, 0.246], ["O", "4a", 0, 0, 0.7172], ["O", "4b", 0.25, 0.0814, 0.4619], ["O", "4b", 0.25, 0.4079, 0.5235], ["O", "8c", 0.0856, 0.2248, 0.1362], ["O", "8c", 0.0923, 0.2782, 0.7971], ["O", "8c", 0.132, 0.3065, 0.3452]], "relaxed_in": "r²SCAN", "starting_structure": "a calculated one from the Materials Project"}, "ground_state": {"method": "r²SCAN", "program": "dft", "energy_above_hull_meV_per_atom": 0, "magnetic_order": "none"}, "run_times": {"this_property": ["r²SCAN DFPT Raman tensors and χ⁽²⁾ with their ground state (34 atoms, 18 k-points, further k-points of its own for the field's response): 2.1 min on 16 vCPUs (Intel Xeon)."]}}